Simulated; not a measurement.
{"formula": "BaLu2S4", "space_group": "Pnma", "property": "lattice thermal conductivity", "of": {"temperature_K": 600}, "method": {"name": "the phonons' Boltzmann equation with three-phonon, four-phonon and isotope scattering, and wave-like tunnelling between branches, on forces from r²SCAN", "program": "The DFT code, phono3py 4.13 and FourPhonon 1.3, with our own scripts for the force constants", "known_error": "In our test of r²SCAN near 300 K on 44 crystals that are bonded in three dimensions, it lay typically 13% above single crystals' measured values and 50% above polycrystals', and one in ten was off by a factor of 2."}, "notes": ["The conductivity is a mean over directions, for the perfect lattice as it is at 0 K, whether or not that survives to this temperature.", "The force constants were fitted to the forces in 50 randomly displaced supercells, with Born charges found by perturbation theory with r²SCAN.", "The strongest bonds set the cubic forces' share, which says little of a loosely held atom.", "The carriers' medians are weighted by the heat that each mode carries, and that of the free path needn't be the product of the other two. These medians follow whichever modes still carry the heat, so more scattering can raise them.", "Branches are counted from the lowest at each wavevector.", "The phonons' mesh has 195 wavevectors, and a listed mode's share of the heat is that of all its equivalent wavevectors together. The modes nearest Γ also stand for the longer waves that the mesh misses, so their shares, and those of the lowest frequencies, depend on the mesh.", "Tunnelling between branches is in the conductivity, and is left out of the shares of the heat and of the medians.", "An element's sites are numbered in the order in which the structure lists them.", "Wavevectors q are in the reciprocal axes of the conventional cell.", "The remaining notes are on the crystal's structure and ground state.", "The gap in r²SCAN is typically 20 to 30% too narrow, by our tests."], "structure": {"cell": {"a": 12.17, "b": 3.959, "c": 14.304}, "sites": [["Ba", "4c", 0.241, 0.25, 0.1631], ["Lu", "4c", 0.064, 0.25, 0.3914], ["Lu", "4c", 0.0794, 0.25, 0.8994], ["S", "4c", 0.0819, 0.25, 0.5756], ["S", "4c", 0.2941, 0.25, 0.8426], ["S", "4c", 0.3787, 0.25, 0.5235], ["S", "4c", 0.4757, 0.25, 0.2833]], "relaxed_in": "r²SCAN", "starting_structure": "a measured one from the Crystallography Open Database"}, "values": {"conductivity_W_per_m_K": 1.9, "conductivity_by_axis_W_per_m_K": {"a": 1.5, "b": 2.6, "c": 1.5}, "isotopically_pure_conductivity_W_per_m_K": 1.9, "conductivity_in_100_nm_grains_W_per_m_K": 1.4, "conductivity_by_axis_within_one_100_nm_grain_W_per_m_K": {"a": 1.1, "b": 2.0, "c": 1.2}, "frequency_below_which_heat_is_carried_in_100_nm_grains_cm-1": {"50%": 50, "90%": 108}, "percent_of_heat_by_the_lowest_three_branches_in_100_nm_grains": 44, "lattice_thermal_diffusivity_mm2_per_s": 1.1, "isochoric_heat_capacity_MJ_per_m3_K": 1.65, "heat_carriers": {"median_free_path_nm": 23, "median_speed_km_per_s": 2.2, "median_lifetime_ps": 9.6, "percent_of_heat_capacity_that_carries_half_the_heat": 0.72}, "frequency_below_which_heat_is_carried_cm-1": {"50%": 41, "90%": 102}, "percent_of_heat_by_frequency_cm-1": {"0 to 40": 48, "40 to 60": 21, "60 to 80": 13, "80 to 100": 8, "100 to 120": 6, "120 to 140": 2, "over 140": 3}, "percent_of_heat_by_branch": {"1": 19, "2": 19, "3": 16, "4": 4, "5": 8, "6": 3, "7 to 84": 31}, "modes_that_carry_the_most_heat": [{"branch": 3, "at": "q = (0, 1/13, 0)", "equivalent_wavevectors": 2, "frequency_cm-1": 30, "speed_km_per_s": 4.5, "lifetime_ps": 42, "percent_of_heat": 5.8}, {"branch": 3, "at": "q = (1/5, 0, 0)", "equivalent_wavevectors": 2, "frequency_cm-1": 24, "speed_km_per_s": 4.2, "lifetime_ps": 33, "percent_of_heat": 3.1}, {"branch": 3, "at": "q = (1/5, 1/13, 0)", "equivalent_wavevectors": 4, "frequency_cm-1": 37, "speed_km_per_s": 4.2, "lifetime_ps": 16, "percent_of_heat": 3.1}, {"branch": 2, "at": "q = (0, 1/13, 1/3)", "equivalent_wavevectors": 4, "frequency_cm-1": 25, "speed_km_per_s": 2.3, "lifetime_ps": 36, "percent_of_heat": 2.5}, {"branch": 5, "at": "q = (0, 1/13, 1/3)", "equivalent_wavevectors": 4, "frequency_cm-1": 46, "speed_km_per_s": 4.3, "lifetime_ps": 10.0, "percent_of_heat": 2.4}, {"branch": 2, "at": "q = (1/5, 1/13, 1/3)", "equivalent_wavevectors": 8, "frequency_cm-1": 29, "speed_km_per_s": 2.4, "lifetime_ps": 19, "percent_of_heat": 2.3}, {"branch": 2, "at": "q = (1/5, 1/13, 0)", "equivalent_wavevectors": 4, "frequency_cm-1": 22, "speed_km_per_s": 2.5, "lifetime_ps": 33, "percent_of_heat": 2.3}, {"branch": 5, "at": "q = (1/5, 0, 1/3)", "equivalent_wavevectors": 4, "frequency_cm-1": 42, "speed_km_per_s": 3.7, "lifetime_ps": 13, "percent_of_heat": 2.2}], "heat_capacity_weighted_anharmonic_linewidth_percent_of_frequency": 3.6, "cubic_forces_at_classical_thermal_displacements_percent_of_harmonic": 25, "four_phonon_percent_of_heat_carrying_phonons_scattering": 8, "tunnelling_percent_of_conductivity": 12}, "ground_state": {"method": "r²SCAN", "program": "dft", "energy_above_hull_meV_per_atom": 0, "magnetic_order": "none"}, "notes_on_the_results": {"notes": ["The conductivity would be 8% higher without four-phonon scattering, and 1% lower in the relaxation-time approximation.", "Our own correction for the longest sound waves, which phono3py's mesh samples poorly, gives 14% of the conductivity.", "The grains' walls are taken to scatter every phonon. The conductivity in grains includes 0.23 W/(m K) of tunnelling, which was calculated again with the walls' scattering added to the modes' widths. The values by axis within one grain include tunnelling.", "Tunnelling isn't calculated again for the mean values without four-phonon scattering and with one isotope of each element, but is held at 0.23 W/(m K).", "By the fitted force constants, the lowest optical mode at Γ is 47 cm⁻¹, moving the atoms mostly along a, with 64% of its kinetic energy on Lu (39% on Lu1 and 24% on Lu2), 22% on Ba and 15% on S; and the lowest mode of the waves that double the cell, at q = (0, 0, 1/2), is 27 cm⁻¹, moving the atoms mostly along a, with 58% of its kinetic energy on Lu (30% on Lu1 and 28% on Lu2), 22% on Ba and 19% on S. Under 40 cm⁻¹ the fit can be off by tens of cm⁻¹, and can hide a weak instability. A mode can be low because its atoms are heavy, so these shares needn't show which atom is held most loosely.", "A separate calculation of its harmonic spectrum, by frozen waves, found no imaginary mode at its own wavevectors."]}, "run_times": {"this_property": ["Drawing of randomly displaced supercells: 2 s on 4 vCPUs (AMD EPYC).", "r²SCAN single point, 54 runs: from 16 s (84 atoms, 5 k-points) to 3.7 min (140 atoms, 4 k-points) on 16 vCPUs, summing to 53 min.", "r²SCAN DFPT permittivity and Born charges with their ground state (28 atoms, 24 k-points, further k-points of its own for the field's response): 3.4 min on 16 vCPUs (Intel Xeon).", "phono3py and FourPhonon, phonon Boltzmann transport with three-phonon scattering and randomly sampled four-phonon processes, after a fit of force constants to given forces (28 atoms, 195 three-phonon q-points): 7.3 min on 16 vCPUs (AMD EPYC).", "Together these used 17 vCPU-hours."]}}